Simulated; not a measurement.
{"formula": "Rh2B", "space_group": "Pnma", "property": "optical response and colour of a metal", "method": {"name": "r²SCAN", "program": "dft", "known_error": "In our tests on 21 metals, its reflectance near 633 nm missed the measured one by 4 percentage points in the median, but by 19 to 28 in copper, TiN and AuAl₂, and in an earlier test by 38 in VN."}, "notes": ["The spectrum is that of independent particles, without local fields or spin–orbit coupling. The free electrons' damping isn't calculated, but taken as 0.1 eV. The transitions between bands are smeared by 0.1 eV, and their lifetimes, which would smooth peaks and dips, are left out.", "A reflectance is a flat surface's at normal incidence, and the colour is that of its mirror reflection in daylight. They and ε are means over polarisations. The film is free-standing and has that mean ε, and the sunlight is AM1.5G. The sphere is far smaller than the wavelength, and a value for a range is a mean over photon energy.", "The lowest plasmon is taken as the first energy at which ε₁ rises through zero with an ε₂ under 2, or under 5 if that zero is sharp. The strongest peak of energy loss can lie far higher. Over 8 eV ε₁ often grazes zero, so the plasmon can be many eV wide, and another zero could have counted. Its energy hasn't been tested against measurement."], "caution": "The crystal's structure or ground state is in some doubt; see the notes after the results.", "values": {"unscreened_plasma_energy_of_free_electrons_eV": 3.27, "least_unscreened_plasma_energy_over_polarisations_eV": 2.95, "polarisation_of_plasmon_and_onset": "along b", "lowest_plasmon_eV": 14.66, "interband_onset_eV": null, "reflectance_percent": {"450 nm": 56, "550 nm": 62, "633 nm": 63, "650 nm": 64}, "permittivity_at_633_nm": {"ε1": -6.3, "ε2": 27}, "interband_ε2": {"0.5 eV": 111, "0.75 eV": 70, "1 eV": 54, "1.25 eV": 36, "1.5 eV": 36, "2 eV": 26, "3 eV": 15, "5 eV": 8.8}, "plasmonic_quality_−ε1/ε2_at_633_nm": 0.24, "colour_CIELAB": {"L*": 82, "a*": 0, "b*": 4, "C*": 4}, "sunlight_absorbed_by_an_opaque_piece_percent": 36, "daylight_through_a_10_nm_film_percent": 18, "width_of_hyperbolic_range_eV": 0.0, "absorption_of_a_small_sphere_in_water_um2_per_um3": {"400 to 700 nm": 13, "700 to 1350 nm": 3.6}, "mean_interband_ε2_from_800_to_2500_nm": 56}, "structure": {"cell": {"a": 5.284, "b": 3.812, "c": 6.836}, "sites": [["Rh", "4c", 0.0017, 0.25, 0.1476], ["Rh", "4c", 0.1204, 0.25, 0.5989], ["B", "4c", 0.227, 0.25, 0.8979]], "relaxed_in": "r²SCAN", "starting_structure": "a calculated one from the Materials Project"}, "ground_state": {"method": "r²SCAN", "program": "dft", "energy_above_hull_meV_per_atom": 83, "magnetic_order": "none"}, "notes_on_the_results": {"notes": ["The DFT code found the electrons' ground state again for the spectrum, with its own PAW datasets, at the structure that an earlier build had relaxed. The spectrum's ε₁ includes, at each photon energy, the part from the empty bands above those that are summed, and from the atoms' cores where their datasets allow that.", "The free electrons' plasma energy is 3.27 eV (3.3 along a, 3.5 along b and 3.0 along c). The plasmon is given for light polarised along b, where the crystal conducts best. That polarisation's ε₁ first rises through zero at 4.57 eV, but with an ε₂ of 6.6 that is too damped to count as a plasmon. The lowest zero that is sharp, or has little loss, is the plasmon at 14.66 eV.", "For light polarised along b, the ε₂ of the transitions between bands is already over 1 at 0.3 eV, the lowest energy that is looked at, so no onset is given. A clear window, in which it stays under 1 just above the plasmon, is looked for only where the plasmon lies under 5 eV.", "At 633 nm, depending on the polarisation, it reflects 63% along a, 66% along b and 60% along c, a contrast of 6 points.", "The absorption of a small sphere of it in water has no strong, clear peak between 0.5 and 5 eV, but rises to 49 μm² per μm³ by 5 eV. The sphere's plasmon needs ε₁ near −3.5 and a small ε₂.", "From 5.15 eV to 6.31 eV, ε₁ is negative for one polarisation and positive for another, and that is the widest of several such stretches. But to count as hyperbolic it has to be larger in size than ε₂ in both, and no such range is 0.05 eV wide. Within that stretch it comes nearest at 5.54 eV, where ε is 0.12 + 9.6i along a, 1.4 + 7.6i along b and −1.8 + 9.8i along c.", "The remaining notes are on the crystal's structure and ground state.", "The crystal lies 83 meV per atom above another structure of this formula, one from our own calculations in space group P2_1/m."]}, "run_times": {"this_property": ["r²SCAN single point with independent-particle optics (12 atoms, 450 k-points, 88 empty bands, k·p interpolation between 225 of the k-points): 27 s on 16 vCPUs (Intel Xeon)."]}}